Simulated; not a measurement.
{"formula": "CsK2CuO2", "space_group": "I4/mmm", "property": "Bader charges", "method": {"name": "r²SCAN, with Bader's analysis of the density", "program": "our DFT code", "known_error": "In our tests on over 100 crystals, our DFT code's and VASP's mean charges of an element differed by 0.01 e in the median, and by about 0.3 e at most, in perchlorates, where our DFT code's match a calculation with all the electrons."}, "notes": ["A Bader charge is not an oxidation state: in a salt it's usually smaller, and in an alloy it also counts how the atoms share the space.", "Our own script averages the atoms' charges, and gives any maximum of the density on a bond between two like atoms of a non-metal or metalloid to those atoms.", "The remaining notes are on the crystal's structure and ground state.", "r²SCAN binds monovalent Cu in oxides too weakly against divalent Cu and the metal, by about 0.1 eV for each Cu atom in our test against measurement. So it makes Cu₂O unstable against CuO and Cu, though the real one is stable.", "r²SCAN puts Cu's and Ag's filled d levels too high, so such a compound's gap is typically 0.8 to 1.5 eV too narrow, and can close."], "caution": "The crystal's structure or ground state is in some doubt; see the notes after the results.", "structure": {"cell": {"a": 5.274, "c": 9.666}, "sites": [["Cs", "2a", 0, 0, 0], ["K", "4d", 0, 0.5, 0.25], ["Cu", "2b", 0, 0, 0.5], ["O", "4e", 0, 0, 0.3155]], "relaxed_in": "r²SCAN", "starting_structure": "a calculated one, made by putting other elements into a structure from the Materials Project or the Crystallography Open Database and relaxing it with the learned potential PET-OMat"}, "values": {"mean_charges_e": {"Cs": 0.77, "K": 0.79, "Cu": 0.3, "O": -1.32}, "mean_basin_volumes_Å3": {"Cs": 36.0, "K": 19.4, "Cu": 23.9, "O": 17.9}}, "ground_state": {"method": "r²SCAN", "program": "our DFT code", "energy_above_hull_meV_per_atom": 14, "magnetic_order": "none"}, "notes_on_the_results": {"notes": ["The remaining notes are on the crystal's structure and ground state.", "The crystal's relaxation began in space group I4mm with 6 atoms in the primitive cell, and ended within 0.03 Å of the higher symmetry of space group I4/mmm.", "The crystal lies 14 meV per atom above another structure of this formula, one from our own calculations in space group Pnma."]}, "run_times": {"this_property": ["Our DFT code, r²SCAN single point with Bader charges (6 atoms, 288 k-points): 14 s on 4 vCPUs (Intel Xeon)."]}}